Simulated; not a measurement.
{"material": "amorphous SiO₂/largely crystalline HfO₂ with an oxide layer of 50% Sn and 50% Ti, at 10.9×10¹⁴ cations/cm²", "family": "thinner and thicker dipole layers between amorphous silica and largely crystalline hafnia", "design": {"dopant": "Ti", "codopant": "Sn", "share": 50, "cations": 12}, "added_cations_1e14_per_cm2": {"Sn": 5.44, "Ti": 5.44}, "method": "Learned potentials made this structure. NEP89 quenched the two films, and PET-MAD relaxed them, and then, with every mass set to 25 u, melted the middle of the stack at 5000 K, held it at 3200 K for 4.5 ps, cooled it to 1400 K in 9 ps and then to 100 K, and relaxed it. r²SCAN at 500 eV (PAW, Γ point, dipole correction) then relaxed it for up to 12 steps, towards 0.12 eV/Å. Atoms tagged 0 stayed where the potentials put them, and those tagged 2 moved as one body. The undoped stacks' and crystalline oxides' values were calculated beforehand in the DFT code, with the same PAW files. A threshold shift is the vacuum step of a blank, which is the same stack with a layer of HfO₂, less this stack's. The blank's layer has as many cations as this one. What HSE06 adds to the blank is taken from a blank with eight. No cell was tested for whether bonds still join the silica to the hafnia.", "check_against_measurements": "At this dose the method failed its check. With La, Al and Y, mean shifts from the blank were 0.37 V off, where predicting no shift gives 0.29, though the three came out in the measured order. From the stack with no layer, which wasn't the check's zero, they were 0.20 V off. The measured values were interpolated or scaled from other doses, and the other elements and quantities are unchecked at this one. No measured shift was compared for Sn. Measured with Ti alone, in other stacks: about +0.25 V for 1 nm of its oxide (Maeng et al., Applied Physics Letters 96, 082905, 2010).", "limits": "There is no silicon channel, gate metal or fixed charge, and the layer was put at the interface by hand. The potentials have no explicit long-range electrostatics. PET-MAD's energies favour large dipoles more than r²SCAN's do, so it probably exaggerates differences between layers. The slab's free faces can set its gap. The melt's height is fixed by an assumed volume for each oxide, which the added thickness mostly repeats.", "note": "This is one small glass. Its step scatters from glass to glass by 0.6 to 1.2 V, depending on the layer, so only the mean of many is a prediction. A state's shares are as the DFT code divides it among the atoms, and another division would give other shares.", "zero_of_the_shifts": "The blank only adds HfO₂ to HfO₂, which should shift nothing, yet its vacuum step lies 0.41 ± 0.05 V from that of the stack with no layer, for an unknown cause. So the zero of these shifts is unsure by about that much, and those from the blank were mostly more negative than the measured ones. This layer's mean shift is negative from the blank and positive from the stack with no layer, so the calculation doesn't show which way it moves a threshold.", "threshold_shift_of_all_cells_V": {"mean": -0.137, "standard_error": 0.065, "cells": 120, "mean_from_the_stack_with_no_layer": 0.294}, "r2SCAN": {"vacuum_step_hafnia_less_silica_eV": -1.774, "slab_gap_eV": 3.02, "highest_filled_state_shares": {"Si": 0.02, "O": 0.95, "Hf": 0.02, "Ti": 0.01, "Sn": 0.01}, "lowest_empty_state_shares": {"Si": 0.01, "O": 0.3, "Hf": 0.02, "Ti": 0.52, "Sn": 0.15}, "threshold_shift_V": 0.116, "largest_force_left_eV_per_angstrom": 0.06, "dopants": {"Sn": {"effective_coordination_number": 5.23, "oxygen_bond_angstrom": 2.052, "share_of_its_oxygens_on_Si": 0.24, "share_of_its_oxygens_on_Hf": 0.6}, "Ti": {"effective_coordination_number": 4.17, "oxygen_bond_angstrom": 1.851, "share_of_its_oxygens_on_Si": 0.12, "share_of_its_oxygens_on_Hf": 0.58}}, "Si_O_Si_bridges": 41, "oxygens_on_one_Si": 15, "O_O_bonds": 0}, "structure_from_the_learned_potentials": {"cell_angstrom": [10.5, 10.5, 30.0], "elements": "Si O Si Si Si O O O O Si O O Si O O O O O Si O O Si O O Si Si O Si O Si O O O O Si O O Si O Si O O O Si Si O Si Si Si O Si O O O Si O O O O O O O O Si O O O O O Si O O Hf O Hf O O O O O O Hf O O O Hf Hf O Hf O O Hf Hf Hf O O Hf O Hf O O Hf Hf Hf O Hf O O O Hf O O Hf Hf Hf O O O O O O Hf O O Hf O O O O O O O O O O Hf O O Hf Hf O O O O Ti O O O Ti Ti O O O O Sn O Sn O O O Sn O O O O Sn Ti O O O O O Sn O Sn Ti O Ti O O", "tags": "000010011100010000011100110110011101101110000110110000111001101111001000221212122212212122222111211121122122221122122121122111222221111112111111111111111111111111111111111111111111", "positions_angstrom": [[8.664, 9.329, 6.052], [10.185, 8.838, 5.991], [7.684, 6.596, 5.905], [7.259, 2.282, 8.331], [9.461, 8.606, 10.674], [2.057, 10.131, 5.973], [5.978, 1.662, 7.537], [2.636, 5.961, 11.337], [8.01, 0.855, 14.812], [2.746, 2.351, 8.913], [9.453, 3.037, 5.058], [3.985, 9.291, 7.448], [4.941, 5.082, 6.078], [9.569, 10.186, 10.3], [10.035, 4.465, 7.307], [1.264, 8.725, 8.037], [8.048, 9.364, 7.572], [1.68, 3.224, 8.104], [7.469, 8.053, 8.372], [2.224, 9.67, 10.394], [3.218, 7.612, 9.244], [5.172, 6.912, 21.063], [6.226, 5.941, 5.562], [8.746, 0.332, 5.442], [5.198, 4.37, 9.03], [4.227, 5.676, 11.651], [8.416, 2.32, 7.216], [8.885, 1.09, 10.686], [4.089, 3.198, 9.211], [5.539, 1.998, 5.992], [4.389, 0.881, 5.721], [0.066, 5.864, 12.228], [0.903, 4.961, 14.558], [7.714, 1.432, 9.629], [3.386, 0.126, 6.763], [2.001, 1.843, 10.218], [0.629, 5.063, 9.748], [2.026, 5.938, 5.926], [8.277, 0.976, 12.241], [3.639, 9.919, 11.161], [6.696, 3.712, 8.9], [6.88, 1.986, 5.069], [7.811, 8.13, 5.304], [4.512, 8.522, 8.75], [0.859, 4.606, 8.221], [1.006, 1.213, 12.603], [0.968, 2.24, 11.38], [1.22, 8.806, 6.415], [1.198, 5.204, 11.273], [0.774, 7.22, 19.219], [9.922, 4.499, 5.678], [8.8, 5.603, 5.283], [1.813, 5.718, 7.527], [5.887, 7.891, 8.231], [10.069, 5.167, 13.625], [9.977, 2.267, 10.692], [3.771, 0.851, 11.857], [4.932, 5.23, 7.682], [3.539, 5.602, 5.46], [0.386, 7.887, 10.276], [1.414, 3.712, 11.856], [0.9, 5.006, 5.162], [4.8, 9.457, 10.092], [1.766, 8.394, 9.513], [8.172, 8.022, 9.836], [9.124, 8.538, 12.273], [4.967, 3.49, 5.768], [1.839, 7.519, 5.673], [9.03, 6.163, 14.374], [8.409, 1.913, 5.645], [7.998, 6.759, 7.52], [3.024, 1.074, 8.006], [6.198, 5.235, 23.416], [7.309, 3.486, 23.125], [10.026, 10.374, 20.696], [10.03, 10.483, 22.928], [3.267, 3.68, 19.434], [7.64, 1.736, 24.939], [8.212, 10.239, 18.51], [4.831, 1.733, 24.891], [10.03, 3.478, 22.924], [3.533, 10.483, 24.514], [8.931, 5.134, 17.158], [2.061, 10.482, 23.122], [7.311, 10.488, 23.126], [9.643, 3.286, 17.433], [0.946, 1.732, 23.405], [10.202, 0.016, 16.698], [0.948, 8.733, 23.407], [2.389, 8.734, 24.937], [2.388, 1.735, 24.931], [8.785, 3.483, 24.512], [0.947, 5.232, 23.406], [4.96, 3.644, 14.326], [8.194, 1.905, 17.318], [9.432, 3.7, 13.236], [6.198, 8.737, 23.414], [5.237, 8.239, 17.917], [4.699, 3.333, 20.77], [0.392, 7.689, 16.346], [4.782, 10.486, 22.931], [2.669, 0.615, 13.556], [10.138, 7.03, 20.787], [8.785, 10.485, 24.514], [7.642, 5.234, 24.942], [7.316, 1.63, 19.275], [10.083, 1.734, 24.884], [4.832, 5.234, 24.89], [2.06, 6.983, 23.124], [6.195, 1.736, 23.415], [1.465, 9.848, 14.604], [6.245, 9.46, 13.618], [3.534, 6.982, 24.516], [3.531, 3.483, 24.515], [2.605, 7.791, 19.004], [10.028, 6.982, 22.924], [4.831, 8.732, 24.887], [8.742, 1.533, 20.66], [2.388, 5.233, 24.936], [5.894, 10.478, 19.325], [0.736, 1.916, 21.27], [8.787, 6.983, 24.515], [7.641, 8.739, 24.941], [2.612, 9.164, 17.28], [1.984, 1.845, 19.502], [5.916, 1.863, 13.575], [4.78, 6.983, 22.931], [10.083, 5.231, 24.881], [4.78, 3.483, 22.932], [2.06, 3.485, 23.119], [10.083, 8.728, 24.883], [5.704, 5.221, 17.843], [5.646, 8.622, 21.321], [6.446, 6.898, 19.907], [0.702, 8.795, 21.361], [4.235, 3.454, 17.531], [8.743, 8.663, 20.441], [7.31, 6.986, 23.131], [9.864, 3.598, 20.769], [7.509, 5.461, 18.763], [4.688, 7.47, 15.195], [3.71, 6.952, 20.418], [3.392, 9.648, 19.629], [0.763, 0.285, 19.247], [4.662, 6.504, 16.8], [8.282, 3.55, 19.199], [6.248, 10.451, 16.669], [7.973, 7.314, 17.826], [1.081, 9.336, 16.23], [5.666, 0.75, 15.095], [3.447, 9.096, 12.62], [0.593, 5.166, 21.311], [3.437, 1.634, 20.961], [2.268, 3.593, 16.917], [8.199, 9.702, 13.543], [4.314, 4.826, 15.83], [4.397, 10.116, 17.695], [5.065, 5.379, 10.28], [2.906, 2.484, 14.36], [4.341, 4.435, 12.647], [7.88, 2.58, 13.65], [3.136, 6.456, 17.615], [4.106, 10.412, 14.995], [5.704, 2.892, 19.038], [3.495, 1.406, 18.018], [7.047, 8.664, 19.14], [8.448, 0.081, 16.668], [10.495, 2.696, 15.771], [6.886, 4.083, 14.442], [4.957, 6.954, 12.372], [5.136, 2.311, 16.045], [6.01, 1.704, 21.276], [9.087, 7.006, 16.135], [8.456, 8.885, 15.418], [4.628, 10.49, 20.927], [4.816, 8.272, 13.603], [5.537, 5.241, 21.325], [1.586, 3.44, 15.302], [0.387, 3.178, 19.022], [8.766, 5.577, 20.396]]}, "structure_after_r2SCAN": {"cell_angstrom": [10.5, 10.5, 30.0], "elements": "Si O Si Si Si O O O O Si O O Si O O O O O Si O O Si O O Si Si O Si O Si O O O O Si O O Si O Si O O O Si Si O Si Si Si O Si O O O Si O O O O O O O O Si O O O O O Si O O Hf O Hf O O O O O O Hf O O O Hf Hf O Hf O O Hf Hf Hf O O Hf O Hf O O Hf Hf Hf O Hf O O O Hf O O Hf Hf Hf O O O O O O Hf O O Hf O O O O O O O O O O Hf O O Hf Hf O O O O Ti O O O Ti Ti O O O O Sn O Sn O O O Sn O O O O Sn Ti O O O O O Sn O Sn Ti O Ti O O", "tags": "000010011100010000011100110110011101101110000110110000111001101111001000221212122212212122222111211121122122221122122121122111222221111112111111111111111111111111111111111111111111", "positions_angstrom": [[8.664, 9.329, 6.052], [10.185, 8.838, 5.991], [7.684, 6.596, 5.905], [7.259, 2.282, 8.331], [9.503, 8.53, 10.617], [2.057, 10.131, 5.973], [5.978, 1.662, 7.537], [2.666, 5.866, 11.342], [8.117, 0.638, 14.748], [2.75, 2.349, 8.906], [9.453, 3.037, 5.058], [3.985, 9.291, 7.448], [4.941, 5.082, 6.078], [9.608, 10.103, 10.22], [10.035, 4.465, 7.307], [1.264, 8.725, 8.037], [8.048, 9.364, 7.572], [1.68, 3.224, 8.104], [7.469, 8.053, 8.372], [2.236, 9.627, 10.386], [3.236, 7.587, 9.236], [5.275, 6.536, 20.947], [6.226, 5.941, 5.562], [8.746, 0.332, 5.442], [5.207, 4.358, 9.013], [4.258, 5.585, 11.634], [8.416, 2.32, 7.216], [8.924, 1.0, 10.626], [4.091, 3.196, 9.205], [5.539, 1.998, 5.992], [4.389, 0.881, 5.721], [0.098, 5.731, 12.25], [0.906, 4.78, 14.578], [7.739, 1.408, 9.609], [3.386, 0.126, 6.763], [2.045, 1.791, 10.212], [0.642, 5.015, 9.762], [2.026, 5.938, 5.926], [8.331, 0.815, 12.175], [3.655, 9.856, 11.148], [6.705, 3.705, 8.902], [6.88, 1.986, 5.069], [7.811, 8.13, 5.304], [4.512, 8.522, 8.75], [0.859, 4.606, 8.221], [1.04, 1.097, 12.588], [1.002, 2.142, 11.374], [1.22, 8.806, 6.415], [1.23, 5.105, 11.278], [0.876, 6.805, 19.097], [9.922, 4.499, 5.678], [8.8, 5.603, 5.283], [1.813, 5.718, 7.527], [5.887, 7.891, 8.231], [10.099, 4.963, 13.605], [10.02, 2.172, 10.673], [3.786, 0.771, 11.874], [4.932, 5.23, 7.682], [3.539, 5.602, 5.46], [0.421, 7.801, 10.24], [1.452, 3.614, 11.862], [0.9, 5.006, 5.162], [4.826, 9.437, 10.088], [1.783, 8.358, 9.494], [8.175, 7.978, 9.83], [9.22, 8.418, 12.22], [4.967, 3.49, 5.768], [1.839, 7.519, 5.673], [9.004, 5.919, 14.33], [8.409, 1.913, 5.645], [7.998, 6.759, 7.52], [3.024, 1.074, 8.006], [6.297, 4.835, 23.304], [7.409, 3.085, 23.014], [10.154, 9.988, 20.581], [10.13, 10.082, 22.816], [3.372, 3.32, 19.362], [7.74, 1.336, 24.828], [8.323, 9.884, 18.412], [4.931, 1.332, 24.78], [10.129, 3.078, 22.812], [3.633, 10.082, 24.403], [9.037, 4.793, 17.088], [2.161, 10.081, 23.011], [7.41, 10.087, 23.014], [9.752, 2.944, 17.35], [1.045, 1.332, 23.293], [10.306, -0.246, 16.632], [1.047, 8.332, 23.296], [2.489, 8.333, 24.825], [2.488, 1.335, 24.819], [8.885, 3.082, 24.401], [1.047, 4.831, 23.294], [5.005, 3.402, 14.205], [8.292, 1.582, 17.23], [9.498, 3.489, 13.204], [6.298, 8.336, 23.302], [5.377, 7.918, 17.804], [4.807, 2.956, 20.662], [0.463, 7.417, 16.281], [4.881, 10.085, 22.82], [2.675, 0.427, 13.538], [10.25, 6.633, 20.676], [8.884, 10.084, 24.403], [7.742, 4.833, 24.83], [7.427, 1.271, 19.183], [10.183, 1.333, 24.772], [4.931, 4.834, 24.778], [2.159, 6.582, 23.012], [6.295, 1.335, 23.303], [1.506, 9.603, 14.548], [6.319, 9.272, 13.576], [3.634, 6.581, 24.404], [3.631, 3.082, 24.403], [2.687, 7.45, 18.9], [10.128, 6.581, 22.812], [4.931, 8.332, 24.775], [8.862, 1.142, 20.544], [2.488, 4.832, 24.824], [6.012, 10.112, 19.228], [0.85, 1.508, 21.159], [8.887, 6.582, 24.404], [7.741, 8.338, 24.829], [2.722, 8.831, 17.178], [2.104, 1.462, 19.399], [5.988, 1.618, 13.5], [4.88, 6.582, 22.819], [10.183, 4.83, 24.769], [4.88, 3.082, 22.82], [2.16, 3.084, 23.007], [10.183, 8.327, 24.772], [5.794, 4.894, 17.736], [5.751, 8.243, 21.217], [6.557, 6.533, 19.805], [0.819, 8.397, 21.238], [4.351, 3.19, 17.447], [8.852, 8.284, 20.328], [7.409, 6.586, 23.019], [9.975, 3.212, 20.662], [7.6, 5.078, 18.673], [4.716, 7.284, 15.144], [3.817, 6.597, 20.289], [3.513, 9.291, 19.526], [0.901, -0.12, 19.135], [4.774, 6.224, 16.689], [8.4, 3.179, 19.123], [6.335, 10.173, 16.576], [8.051, 6.952, 17.747], [1.164, 9.062, 16.174], [5.742, 0.521, 15.027], [3.467, 8.988, 12.572], [0.701, 4.767, 21.198], [3.557, 1.248, 20.85], [2.384, 3.349, 16.866], [8.27, 9.506, 13.496], [4.405, 4.571, 15.72], [4.504, 9.778, 17.58], [5.104, 5.358, 10.268], [3.006, 2.286, 14.316], [4.397, 4.318, 12.594], [7.945, 2.359, 13.574], [3.252, 6.142, 17.509], [4.176, 10.173, 14.923], [5.83, 2.572, 18.938], [3.602, 1.066, 17.914], [7.153, 8.304, 19.048], [8.546, -0.228, 16.582], [10.65, 2.403, 15.699], [6.933, 3.856, 14.328], [4.975, 6.859, 12.365], [5.236, 2.074, 15.964], [6.126, 1.315, 21.162], [9.167, 6.721, 16.082], [8.532, 8.633, 15.35], [4.751, 10.116, 20.818], [4.833, 8.162, 13.594], [5.647, 4.864, 21.203], [1.686, 3.257, 15.256], [0.501, 2.785, 18.921], [8.865, 5.208, 20.298]]}, "run_times": ["melt and quench of 2 cells with the learned potential PET-MAD, 64 runs (180 atoms): 2,502 to 6,397 s each on 4 vCPUs (AMD EPYC, Intel Xeon).", "r²SCAN relaxation, 127 runs (180 atoms): 124 to 801 s each on 16 vCPUs (AMD EPYC, Intel Xeon).", "HSE06 single point, 4 runs (180 atoms): 538 to 1,555 s each on 16 vCPUs (AMD EPYC, Intel Xeon)."]}